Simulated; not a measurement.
{"formula": "C15H8Cl5NO", "space_group": "P-1", "property": "spin–orbit splittings at the band edges", "method": {"name": "r²SCAN with spin–orbit coupling", "program": "dft", "known_error": "In our tests on 11 semiconductors with no atom heavier than tellurium, r²SCAN's split-off energies were typically 5% under the measured ones (in Carrier and Wei, arXiv:cond-mat/0403409), while its gaps are usually too narrow, and its spin splittings have had only one test against measurement (Sakano et al., arXiv:1205.3005)."}, "notes": ["The bands, and so the gap, were made self-consistent with spin–orbit coupling, with no atom moved.", "The crystal has an inversion, which with time reversal keeps every level twofold, so no band's spins are split.", "Coordinates of k are in the reciprocal axes of the conventional cell.", "The remaining notes are on the crystal's structure and ground state.", "In a crystal of molecules, the gap in r²SCAN+rVV10 was typically 35 to 45% narrower than by G₀W₀ in our tests."], "values": {"r²SCAN_gap_without_the_coupling_eV": 3.04, "r²SCAN_gap_with_the_coupling_eV": 3.04, "valence_top_at": "Γ", "conduction_bottom_at": "zone-boundary point k = (0.5, 0, 0)", "valence_spin_splitting_meV": 0, "valence_spin_splitting_coefficient_α_eV_Å": 0, "conduction_spin_splitting_meV": 0, "conduction_spin_splitting_coefficient_α_eV_Å": 0}, "structure": {"cell": {"a": 7.607, "b": 8.729, "c": 12.52, "alpha": 101.28, "beta": 99.17, "gamma": 108.8}, "sites": [["C", "2i", 0.0246, 0.3906, 0.2823], ["C", "2i", 0.0386, 0.2761, 0.4538], ["C", "2i", 0.0461, 0.7837, 0.4644], ["C", "2i", 0.0643, 0.6767, 0.6273], ["C", "2i", 0.0904, 0.7034, 0.8373], ["C", "2i", 0.1256, 0.8736, 0.8799], ["C", "2i", 0.1642, 0.6212, 0.9079], ["C", "2i", 0.223, 0.4036, 0.2951], ["C", "2i", 0.2355, 0.9617, 0.9885], ["C", "2i", 0.2329, 0.7938, 0.4629], ["C", "2i", 0.2412, 0.1926, 0.6228], ["C", "2i", 0.2494, 0.685, 0.6262], ["C", "2i", 0.2679, 0.7056, 0.0183], ["C", "2i", 0.3044, 0.8765, 0.0584], ["C", "2i", 0.3323, 0.7434, 0.5434], ["H", "2i", 0.0304, 0.52, 0.295], ["H", "2i", 0.1828, 0.2841, 0.4519], ["H", "2i", 0.2603, 0.1195, 0.547], ["H", "2i", 0.2965, 0.8403, 0.3983], ["H", "2i", 0.2888, 0.15, 0.6942], ["H", "2i", 0.3234, 0.3259, 0.6367], ["H", "2i", 0.3292, 0.6455, 0.6878], ["H", "2i", 0.4759, 0.7477, 0.5419], ["O", "2i", 0.0432, 0.1636, 0.6156], ["N", "2i", 0.3814, 0.4181, 0.3062], ["Cl", "2i", 0.0317, 0.9777, 0.7979], ["Cl", "2i", 0.1298, 0.4125, 0.8595], ["Cl", "2i", 0.287, 0.1726, 0.0349], ["Cl", "2i", 0.3512, 0.6019, 0.1049], ["Cl", "2i", 0.4355, 0.9831, 0.1923]], "relaxed_in": "r²SCAN+rVV10", "starting_structure": "a measured one from the Crystallography Open Database"}, "ground_state": {"method": "r²SCAN+rVV10", "program": "dft", "energy_above_hull_meV_per_atom": 319, "magnetic_order": "none"}, "notes_on_the_results": {"notes": ["Without the coupling, neither edge is a threefold level that lies clear of the other bands, so no split-off energy is given."]}, "run_times": {"this_property": ["r²SCAN single point, 2 runs (60 atoms): 9 s (18 k-points) and 20 s (60 k-points) on 16 vCPUs (AMD EPYC).", "r²SCAN single point with band energies, 2 runs (60 atoms, 18 k-points): 16 s (bands at 36 k-points) and 31 s (bands at 95 k-points) on 16 vCPUs.", "r²SCAN+SOC single point with band energies (60 atoms, 18 k-points, with a search for the band edges over many further k-points): 47 s on 16 vCPUs (Intel Xeon).", "Together these used 33 vCPU-minutes."]}}